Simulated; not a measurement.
{"fragment": "MoO(HCl)(NH)Cl2", "formula": "MoH2NOCl3", "face": "β-Mo₂N(001)", "about": "Part of a network of reactions for the thermal atomic layer deposition of Mo2N on itself. The slab was cut from the crystal at rev-vdW-DF2's lattice (a = 4.244, c = 7.987 Å), and is 10.3 Å thick, with its lowest 67% of atoms held and Mo and N outermost. In rev-vdW-DF2 it had the lowest surface energy of 12 endings with the film's own formula, of 8 low-index faces that aren't polar, each in its smallest cell. In rev-vdW-DF2's tests of this slab with Cl, CO and an adatom, a finer k-mesh than the energies' moved an energy of adsorption by up to 0.03 eV (1.3%), a wider cell (where the site was the same) by 0.01 eV (0.4%), and more held layers by 0.01 eV (0.6%), where the percentages are of those energies' mean size. In rev-vdW-DF2 3.5% of the bulk crystal's phonon modes are imaginary, down to 125i cm⁻¹, so it may distort, though this slab didn't. By that functional's static energies this ending would take up more N wherever the film is stable, so a lone fragment here binds to a face that would probably be partly covered. Vibrations are taken on a rigid slab, so by the reduced mass the stretch of a bond to one of its N, other than H's, can be a quarter or more too low. The film is taken to be this form of the crystal, though it may grow in another, or be amorphous.", "method": "Plane-wave PAW DFT. rev-vdW-DF2 made the structures and vibrations, from starts that learned potentials proposed, and r²SCAN+rVV10, optB88-vdW and RPBE are single points on those structures. optB88-vdW is close kin to rev-vdW-DF2, so their agreement shows little, and RPBE has no dispersion, so it binds large fragments too weakly. A star marks what is adsorbed. Each fragment is alone in its cell on a clean face, where a film that grows is crowded and rough. Energies are electronic, with no zero-point energy unless they say so. The slab is Mo72N36, with its lowest 72 atoms held, in a cell of 1.08 nm² by 27.5 Å, with a dipole correction. Its k-mesh is 2×2 shifted for structures and 3×3 shifted for energies, which are extrapolated from a Gaussian smearing of 0.2 eV. Each energy had a search for lower electronic states. rev-vdW-DF2's also tested for a magnet, and the other methods have spin only where it found one. Free molecules and solids were relaxed in rev-vdW-DF2 too, in cells and meshes of their own, and each method has one cutoff for them and the slab. Atoms count as bonded within 1.22 times the sum of their covalent radii plus 0.1 Å, and hollows of different stacking aren't told apart. Wavenumbers are with the slab held still, so by the reduced mass the stretch of a bond to one of its atoms is too low, by up to about half where that atom is much the lighter.", "search": "The learned potential PET-MAD relaxed 112 starts, which were made by docking it at random sites. It then tried 96 changes to the lowest. Another learned potential relaxed 144 more starts. DFT relaxed 3 of the proposed structures.", "known_errors": ["Against 9 binding energies of H, O and small molecules on Ru, Rh and Ir, derived from measurements, the mean absolute error was 0.33 eV (29% of the mean size) in rev-vdW-DF2, 0.49 (43%) in r²SCAN+rVV10, 0.33 (29%) in optB88-vdW and 0.29 (25%) in RPBE. In rev-vdW-DF2, all of them were too strong. RPBE's error is mostly that of NH₃ and two alkanes, which it binds too weakly or not at all. In rev-vdW-DF2, 7 differences between them of over 0.2 eV (0.61 on average) were 25% off, and 100% had the right sign. So rev-vdW-DF2 missed our pass mark (0.2 eV and 25%, with differences under 50% off and 85% right in sign). Trends between faces are barely tested. No measured case had a halogen, a precursor or a large ligand, or was on Mo or a compound.", "In all 26 whole reactions that were checked against tabulated enthalpies (of metal halides, carbonyls and RuO₄), all four methods put the way from the gaseous precursor to the film too far uphill, by a mean 1.6 to 1.9 eV a molecule (47% to 57% of the mean size). Their spread doesn't show this error, and how it's shared among the steps is unknown.", "A random 75 early fragments were searched again, about three times as hard and from another seed. In rev-vdW-DF2 that found a state over 0.1 eV lower (3% of a mean formation energy) in 6 of them, by at most 0.8 eV. The larger ones among them had had about 50 to 65 starts on PET-MAD, where later ones have 112."], "first_starts_that_became_something_else_on_PET-MAD": {"MoO(NH)Cl* + 2 Cl* + H*": 27, "MoO(NH)Cl3* + H*": 17, "MoO(NH)Cl2* + Cl* + H*": 13, "Mo(NH)(OH)Cl2* + Cl*": 7, "others": 40}, "formation_energy_eV": {"reaction": "Mo(solid) + 3 HCl(g) + NH3(g) + H2O(g) → MoO(HCl)(NH)Cl2* + 3 H2(g)", "rev-vdW-DF2": -5.55, "r²SCAN+rVV10": -6.0, "optB88-vdW": -5.9, "RPBE": -3.5, "range": "2.50 eV, 48% of their mean size (0.45 eV without RPBE)", "signs": "agree"}, "in_rev-vdW-DF2": {"bonded": "Mo to 4 Mo; Cl to 1 Mo (×2); N to 1 Mo; O to 1 Mo", "bonds_to_the_slab_Å": {"Mo1–Mo(s)": [2.71, 2.79, 2.92, 3.0], "Cl4–Mo(s)": [2.46], "Cl5–Mo(s)": [2.49], "N6–Mo(s)": [1.99], "O8–Mo(s)": [1.96]}, "own_bonds_Å": {"Mo1–Cl2": 2.79, "Cl2–H3": 1.3, "Mo1–Cl4": 2.53, "Mo1–Cl5": 2.55, "Mo1–N6": 1.89, "N6–H7": 1.02, "Mo1–O8": 1.89}, "bader_charge_e": -1.46, "bader_charges_e": {"Mo1": 1.4, "Cl2": -0.25, "H3": 0.31, "Cl4": -0.58, "Cl5": -0.61, "N6": -1.13, "H7": 0.37, "O8": -0.96}, "work_function_eV": {"clean": 4.15, "with_it": 3.92}, "d_band_centre_of_the_bonded_atoms_when_clean_eV": -0.3, "largest_move_of_a_slab_atom_Å": 0.16, "wavenumbers_cm-1": "45 56 96 100 114 127 152 158 184 202 216 235 251 271 296 350 412 450 516 642 693 785 2779 3389", "poses_and_their_eV_above_it_on_the_structures_mesh": [["Mo to 4 Mo; Cl to 1 Mo (×2); N to 1 Mo; O to 1 Mo", 0.0], ["Mo to 4 Mo; Cl to 1 Mo (×2); N to 1 Mo; O to 1 Mo", 0.02]], "structure_Å": "Mo1 0.00 0.00 1.76; Cl2 0.28 0.03 4.53; H3 -0.73 0.84 4.65; Cl4 -1.84 -1.68 2.20; Cl5 -1.86 1.67 2.26; N6 1.26 1.41 1.77; H7 1.77 1.90 2.51; O8 1.22 -1.44 1.82; Mo(s) -1.65 -1.49 -0.24; Mo(s) 1.31 1.47 -0.22; Mo(s) -1.62 1.43 -0.20; Mo(s) 1.26 -1.47 -0.14"}, "doubts": ["Some of these results are doubtful; see the notes after them."], "notes_on_the_results": {"doubts": ["In DFT 1 of its 3 starts didn't stay whole, and the lowest of those became Mo(NH)(OH)Cl3*, so this minimum may be a high and short-lived one, whose energy is no guide to how strongly the face binds it."]}, "run_times": ["a search for a fragment's poses with the learned potential PET-MAD (116 atoms): 1,134 s on 16 vCPUs (AMD EPYC).", "relaxations with a learned potential, and not DFT (116 atoms): 29 s on one shared H100.", "rev-vdW-DF2 relaxation of a slab, 4 runs (108 to 116 atoms): 56 to 401 s each on 16 vCPUs (AMD EPYC, Intel Xeon).", "rev-vdW-DF2 single point on a slab, with a search for lower electronic states, 3 runs (108 to 116 atoms): 31 to 1,678 s each on 16 vCPUs (AMD EPYC, Intel Xeon).", "r²SCAN+rVV10 single point on a slab, with a search for lower electronic states, 2 runs (108 to 116 atoms): 225 to 227 s each on 16 vCPUs (AMD EPYC).", "optB88-vdW single point on a slab, with a search for lower electronic states, 2 runs (108 to 116 atoms): 71 to 95 s each on 16 vCPUs (AMD EPYC, Intel Xeon).", "RPBE single point on a slab, with a search for lower electronic states, 2 runs (108 to 116 atoms): 95 to 122 s each on 16 vCPUs (Intel Xeon).", "rev-vdW-DF2 force constants of an adsorbate by finite differences in the DFT code, 2 runs (116 atoms): 714 to 1,201 s each on 16 vCPUs (Intel Xeon)."]}